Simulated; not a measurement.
{"formula": "Sr2LaTaO6", "space_group": "C2/m", "property": "lattice thermal conductivity", "of": {"temperature_K": 300}, "method": {"name": "harmonic phonons by finite displacements in r²SCAN", "program": "Our DFT code for the forces and phonopy 4.13 for the interpolation, with our own scripts for the force constants and sums", "known_error": "In our tests of r²SCAN, 11 of 136 crystals with a measured structure had an imaginary mode, and in 7 crystals whose lowest mode was at 20i to 73i cm⁻¹, VASP's lay within 9 cm⁻¹ of it."}, "notes": ["Wavevectors q are in the reciprocal axes of the conventional cell.", "The values leave out spin–orbit coupling.", "The remaining notes are on the crystal's structure and ground state.", "In a wide-gap oxide of Ti, V, Nb, Ta, Mo or W, the gap in r²SCAN is typically 0 to 15% below the measured edge of absorption, by our tests."], "caution": "Some of these results are doubtful; see the notes after them.", "structure": {"cell": {"a": 10.2, "b": 5.972, "c": 6.017, "beta": 124.05}, "sites": [["Sr", "4i", 0.2455, 0, 0.7243], ["La", "2a", 0, 0, 0], ["Ta", "2d", 0, 0.5, 0.5], ["O", "4i", 0.278, 0, 0.1702], ["O", "8j", 0.0625, 0.2662, 0.3388]], "relaxed_in": "r²SCAN", "starting_structure": "a calculated one from the Alexandria database"}, "values": {"conductivity_W_per_m_K": null}, "ground_state": {"method": "r²SCAN", "program": "our DFT code", "energy_above_hull_meV_per_atom": 22, "magnetic_order": "none"}, "notes_on_the_results": {"notes": ["No conductivity was calculated, since the Boltzmann equation needs every phonon to be real.", "There are imaginary modes at 3 of the 6 wavevectors that were calculated. The lowest calculated mode is 83i cm⁻¹ at the zone-boundary point q = (1, 0, 0). It has 51% of its kinetic energy on O and 49% on Sr, and moves the atoms mostly along b. O moves furthest. So the crystal would distort at 0 K, unless zero-point motion prevents it. Heat can make such a structure stable, which harmonic phonons can't show.", "The remaining notes are on the crystal's structure and ground state.", "Another structure of this formula, one built by analogy with a form of Sr₂NdTaO₆, in space group P2_1/c, lies 16 meV per atom below the crystal."]}, "run_times": {"this_property": ["Our DFT code, r²SCAN single point, 85 runs: from 11 s (10 atoms, 4×4×4 k-mesh) to 29 s (20 atoms, 32 k-points) on 4 vCPUs (AMD EPYC), summing to 29 min.", "Our DFT code, r²SCAN DFPT permittivity and Born charges with their ground state (10 atoms, 4×4×4 k-mesh, further k-points of its own for the field's response): 10 s on 16 vCPUs (Intel Xeon).", "phonopy, phonon spectrum and thermal properties from given force constants (10 atoms): 3 s on 4 vCPUs (AMD EPYC).", "phonopy, phonon density of states from given force constants (10 atoms): 2 s on 4 vCPUs (AMD EPYC).", "Together these used 2.0 vCPU-hours."]}}